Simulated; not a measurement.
{"formula": "ZnSnTeO6", "space_group": "P-31c", "property": "Bader charges", "method": {"name": "r²SCAN, with Bader's analysis of the density", "program": "our DFT code", "known_error": "In our tests on over 100 crystals, our DFT code's and VASP's mean charges of an element differed by 0.01 e in the median, and by about 0.3 e at most, in perchlorates, where our DFT code's match a calculation with all the electrons."}, "notes": ["A Bader charge is not an oxidation state: in a salt it's usually smaller, and in an alloy it also counts how the atoms share the space.", "Our own script averages the atoms' charges, and gives any maximum of the density on a bond between two like atoms of a non-metal or metalloid to those atoms.", "The values leave out spin–orbit coupling.", "The remaining notes are on the crystal's structure and ground state.", "The gap of an oxide of Zn, Cd, In or tetravalent Sn in r²SCAN is often half the real one."], "values": {"mean_charges_e": {"Zn": 1.4, "Sn": 2.65, "Te": 3.47, "O": -1.25}, "mean_basin_volumes_Å3": {"Zn": 8.3, "Sn": 10.2, "Te": 8.3, "O": 12.3}}, "structure": {"cell": {"a": 5.11, "c": 8.881}, "sites": [["Zn", "2c", "1/3", "2/3", 0.25], ["Sn", "2b", 0, 0, 0], ["Te", "2d", "2/3", "1/3", 0.25], ["O", "12i", 0.0218, 0.3519, 0.6291]], "relaxed_in": "r²SCAN", "starting_structure": "a calculated one from the Alexandria database"}, "ground_state": {"method": "r²SCAN", "program": "our DFT code", "energy_above_hull_meV_per_atom": 47, "magnetic_order": "none"}, "notes_on_the_results": {"notes": ["The remaining notes are on the crystal's structure and ground state.", "The crystal lies 47 meV per atom above another structure of this formula, one built by analogy with a form of MnSnTeO₆, in space group P321."]}, "run_times": {"this_property": ["Our DFT code, r²SCAN single point with Bader charges (18 atoms, 320 k-points): 20 s on 4 vCPUs (AMD EPYC)."]}}